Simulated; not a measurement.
{"formula": "LaRh6P4", "space_group": "P-6m2", "property": "plasma frequency and Fermi velocity", "method": {"name": "r²SCAN", "program": "The DFT code and BoltzTraP2 26.3.1", "known_error": "In our tests on 28 metals, its plasma frequencies missed the measured ones by 13% in the median and were mostly too high, most of all in the magnets Fe and FeSn, at 1.7 and 2.6 times the measured."}, "notes": ["BoltzTraP2 interpolated the bands from 126 irreducible k-points. The sums over the Fermi surface are at 300 K, without spin–orbit coupling. The plasma frequency is Drude's, unscreened. All electrons are taken to have one mean free path λ, which isn't calculated. Correlations that make electrons heavier are left out."], "values": {"plasma_frequency_eV": 2.75, "rms_fermi_velocity_1e5_m_per_s": 3.03, "resistivity_times_mean_free_path_1e-16_ohm_m2": 21.6, "lowest_plasma_frequency_eV": 2.5, "highest_plasma_frequency_eV": 3.19, "resistivity_times_mean_free_path_along_best_axis_1e-16_ohm_m2": 16.7, "resistivity_times_mean_free_path_along_worst_axis_1e-16_ohm_m2": 25.4}, "structure": {"cell": {"a": 6.98, "c": 3.793}, "sites": [["La", "1a", 0, 0, 0], ["Rh", "3j", 0.5318, 0.4682, 0], ["Rh", "3k", 0.1992, 0.8008, 0.5], ["P", "1c", "1/3", "2/3", 0], ["P", "3k", 0.8072, 0.1928, 0.5]], "relaxed_in": "r²SCAN", "starting_structure": "a calculated one from the Alexandria database"}, "ground_state": {"method": "r²SCAN", "program": "dft", "energy_above_hull_meV_per_atom": 79, "magnetic_order": "none"}, "notes_on_the_results": {"notes": ["The plasma frequency is 2.50 eV in the ab plane and 3.19 along c, with a root mean square of 2.75. On their own k-mesh, these sums have 0.46 states per eV and atom at the Fermi level.", "The resistivity times λ is 25.4 × 10⁻¹⁶ Ω m² in the ab plane and 16.7 along c, with a harmonic mean of 21.6."]}, "run_times": {"this_property": ["r²SCAN single point with band energies (11 atoms, 396 k-points, bands at 56 k-points): 22 s on 4 vCPUs (AMD EPYC).", "r²SCAN single point with band energies, 2 runs (11 atoms, 396 k-points): 12 s (bands at 126 k-points) and 23 s (bands at 320 k-points) on 16 vCPUs (AMD EPYC).", "BoltzTraP2, band interpolation and Boltzmann transport, 2 runs (11 atoms, 4 bands): 3 s (56 irreducible k-points) and 3 s (126 irreducible k-points) on 4 vCPUs (AMD EPYC).", "Together these used 11 vCPU-minutes."]}}